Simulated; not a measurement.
{"series": "on α-cristobalite SiO₂(101) with 4.9 single silanols per nm²: first SiH₃(NiPr₂) binds at O–H and loses NiPr₂ as HNiPr₂; and in this step HY replaces the grafted group's H with Y, releasing H₂", "what_changes": "the molecule HY", "about": "These values are gathered from the members' own records, and the series may have further members that aren't given here. A pair of members is compared in the methods that have both. The methods disagree on it if two put it in opposite orders, each by more than any stated margin, and it's otherwise too close to tell if one is within that margin. Signs are counted likewise. A percentage is null where the mean size is within the margin. Agreement between methods doesn't show that they're right.", "quantities": [{"quantity": "the barrier from the lowest earlier minimum on the surface to the saddle, in eV", "methods_and_checks": ["Plane-wave PAW DFT on slabs in the DFT code, with no zero-point terms. A learned potential proposed the structures, r²SCAN+rVV10 converged them, and any other method is a single point on those. This sort of step missed our check against measurements. Against 4 measured apparent activation energies, of silanes with silica's OH and of water with Al–CH₃, with zero-point terms added, r²SCAN+rVV10 was off by 0.27 eV on average (31% of their mean size), and too low in 2. On the same structures the error was 0.26 eV (30%) in HSE06-D3(BJ), 0.28 eV (33%) in rev-vdW-DF2, 0.48 eV (56%) in RPBE. Of 5 differences over 0.3 eV between those cases, r²SCAN+rVV10 had the right sign in 3, and was off by 0.45 eV (55%) on average. One reference was measured in supercritical CO₂, and one is our slope through two measured rates. No barrier of a metal precursor, or on a nitride, was checked. As a rough test of energies, one molecule's ligand exchanges in r²SCAN+rVV10 released this share of a whole cycle's measured heat, which includes the film's condensation: 72% for Al₂O₃. RPBE has no dispersion term, so can put a state that dispersion binds, as it does a large adsorbed molecule, far too high. The methods' agreement is therefore also counted without it. A value “on a cluster” is a hybrid's on the slab, corrected to the named method on a cluster that is cut from it, and so isn't independent of that hybrid's."], "members": [{"member": "H₂O", "r²SCAN+rVV10": 1.2, "CCSD(T) on a cluster": 1.55, "HSE06-D3(BJ)": 1.34, "rev-vdW-DF2": 1.24, "RPBE": 1.51, "ωB97M-V": 1.5}, {"member": "H₂O₂", "note": "Its own record lists a doubt.", "r²SCAN+rVV10": 1.2, "CCSD(T) on a cluster": 1.53, "HSE06-D3(BJ)": 1.34, "rev-vdW-DF2": 1.2, "RPBE": 1.45, "ωB97M-V": 1.45}, {"member": "NH₃", "note": "Its own record lists a doubt.", "r²SCAN+rVV10": 1.2, "CCSD(T) on a cluster": 1.52, "HSE06-D3(BJ)": 1.27, "rev-vdW-DF2": 1.23, "RPBE": 1.45, "ωB97M-V": 1.44}, {"member": "N₂H₄", "note": "Its own record lists a doubt.", "r²SCAN+rVV10": 1.37, "CCSD(T) on a cluster": 1.61, "HSE06-D3(BJ)": 1.46, "rev-vdW-DF2": 1.39, "RPBE": 1.56, "ωB97M-V": 1.54}], "agreement": {"margin": 0.03, "all methods but CCSD(T) on a cluster and RPBE": {"on_each_member's_sign": {"agree": 4, "disagree": 0}, "on_each_pair's_order": {"agree": 3, "disagree": 0, "too_close_to_tell": 3}}, "all methods": {"on_each_member's_sign": {"agree": 4, "disagree": 0}, "on_each_pair's_order": {"agree": 3, "disagree": 0, "too_close_to_tell": 3}}, "HSE06-D3(BJ) against r²SCAN+rVV10": {"on_each_member's_sign": {"agree": 4, "disagree": 0}, "on_each_pair's_order": {"agree": 3, "disagree": 0, "too_close_to_tell": 3}, "mean_difference": 0.11, "mean_absolute_difference_as_percent_of_the_mean_size": 8.9, "mean_absolute_difference_in_changes_between_members_as_percent_of_their_mean_size": 51.0}, "rev-vdW-DF2 against r²SCAN+rVV10": {"on_each_member's_sign": {"agree": 4, "disagree": 0}, "on_each_pair's_order": {"agree": 3, "disagree": 0, "too_close_to_tell": 3}, "mean_difference": 0.0225, "mean_absolute_difference_as_percent_of_the_mean_size": 1.8, "mean_absolute_difference_in_changes_between_members_as_percent_of_their_mean_size": 25.5}, "ωB97M-V against r²SCAN+rVV10": {"on_each_member's_sign": {"agree": 4, "disagree": 0}, "on_each_pair's_order": {"agree": 3, "disagree": 0, "too_close_to_tell": 3}, "mean_difference": 0.24, "mean_absolute_difference_as_percent_of_the_mean_size": 19.3, "mean_absolute_difference_in_changes_between_members_as_percent_of_their_mean_size": 78.4}, "CCSD(T) on a cluster against r²SCAN+rVV10": {"on_each_member's_sign": {"agree": 4, "disagree": 0}, "on_each_pair's_order": {"agree": 3, "disagree": 0, "too_close_to_tell": 3}, "mean_difference": 0.31, "mean_absolute_difference_as_percent_of_the_mean_size": 24.9, "mean_absolute_difference_in_changes_between_members_as_percent_of_their_mean_size": 66.7}, "RPBE against r²SCAN+rVV10": {"on_each_member's_sign": {"agree": 4, "disagree": 0}, "on_each_pair's_order": {"agree": 3, "disagree": 0, "too_close_to_tell": 3}, "mean_difference": 0.25, "mean_absolute_difference_as_percent_of_the_mean_size": 20.1, "mean_absolute_difference_in_changes_between_members_as_percent_of_their_mean_size": 70.6}}}, {"quantity": "the largest rise on the whole way from the reactants to the products, any desorption included, in eV", "methods_and_checks": ["Plane-wave PAW DFT on slabs in the DFT code, with no zero-point terms. A learned potential proposed the structures, r²SCAN+rVV10 converged them, and any other method is a single point on those. This sort of step missed our check against measurements. Against 4 measured apparent activation energies, of silanes with silica's OH and of water with Al–CH₃, with zero-point terms added, r²SCAN+rVV10 was off by 0.27 eV on average (31% of their mean size), and too low in 2. On the same structures the error was 0.26 eV (30%) in HSE06-D3(BJ), 0.28 eV (33%) in rev-vdW-DF2, 0.48 eV (56%) in RPBE. Of 5 differences over 0.3 eV between those cases, r²SCAN+rVV10 had the right sign in 3, and was off by 0.45 eV (55%) on average. One reference was measured in supercritical CO₂, and one is our slope through two measured rates. No barrier of a metal precursor, or on a nitride, was checked. As a rough test of energies, one molecule's ligand exchanges in r²SCAN+rVV10 released this share of a whole cycle's measured heat, which includes the film's condensation: 72% for Al₂O₃. RPBE has no dispersion term, so can put a state that dispersion binds, as it does a large adsorbed molecule, far too high. The methods' agreement is therefore also counted without it. A value “on a cluster” is a hybrid's on the slab, corrected to the named method on a cluster that is cut from it, and so isn't independent of that hybrid's."], "members": [{"member": "H₂O", "r²SCAN+rVV10": 1.2, "CCSD(T) on a cluster": 1.55, "HSE06-D3(BJ)": 1.34, "rev-vdW-DF2": 1.24, "RPBE": 1.51, "ωB97M-V": 1.5}, {"member": "H₂O₂", "note": "Its own record lists a doubt.", "r²SCAN+rVV10": 1.2, "CCSD(T) on a cluster": 1.53, "HSE06-D3(BJ)": 1.34, "rev-vdW-DF2": 1.2, "RPBE": 1.45, "ωB97M-V": 1.45}, {"member": "NH₃", "note": "Its own record lists a doubt.", "r²SCAN+rVV10": 1.2, "CCSD(T) on a cluster": 1.52, "HSE06-D3(BJ)": 1.27, "rev-vdW-DF2": 1.23, "RPBE": 1.45, "ωB97M-V": 1.44}, {"member": "N₂H₄", "note": "Its own record lists a doubt.", "r²SCAN+rVV10": 1.37, "CCSD(T) on a cluster": 1.61, "HSE06-D3(BJ)": 1.46, "rev-vdW-DF2": 1.39, "RPBE": 1.56, "ωB97M-V": 1.54}], "agreement": {"margin": 0.03, "all methods but CCSD(T) on a cluster and RPBE": {"on_each_member's_sign": {"agree": 4, "disagree": 0}, "on_each_pair's_order": {"agree": 3, "disagree": 0, "too_close_to_tell": 3}}, "all methods": {"on_each_member's_sign": {"agree": 4, "disagree": 0}, "on_each_pair's_order": {"agree": 3, "disagree": 0, "too_close_to_tell": 3}}, "HSE06-D3(BJ) against r²SCAN+rVV10": {"on_each_member's_sign": {"agree": 4, "disagree": 0}, "on_each_pair's_order": {"agree": 3, "disagree": 0, "too_close_to_tell": 3}, "mean_difference": 0.11, "mean_absolute_difference_as_percent_of_the_mean_size": 8.9, "mean_absolute_difference_in_changes_between_members_as_percent_of_their_mean_size": 51.0}, "rev-vdW-DF2 against r²SCAN+rVV10": {"on_each_member's_sign": {"agree": 4, "disagree": 0}, "on_each_pair's_order": {"agree": 3, "disagree": 0, "too_close_to_tell": 3}, "mean_difference": 0.0225, "mean_absolute_difference_as_percent_of_the_mean_size": 1.8, "mean_absolute_difference_in_changes_between_members_as_percent_of_their_mean_size": 25.5}, "ωB97M-V against r²SCAN+rVV10": {"on_each_member's_sign": {"agree": 4, "disagree": 0}, "on_each_pair's_order": {"agree": 3, "disagree": 0, "too_close_to_tell": 3}, "mean_difference": 0.24, "mean_absolute_difference_as_percent_of_the_mean_size": 19.3, "mean_absolute_difference_in_changes_between_members_as_percent_of_their_mean_size": 78.4}, "CCSD(T) on a cluster against r²SCAN+rVV10": {"on_each_member's_sign": {"agree": 4, "disagree": 0}, "on_each_pair's_order": {"agree": 3, "disagree": 0, "too_close_to_tell": 3}, "mean_difference": 0.31, "mean_absolute_difference_as_percent_of_the_mean_size": 24.9, "mean_absolute_difference_in_changes_between_members_as_percent_of_their_mean_size": 66.7}, "RPBE against r²SCAN+rVV10": {"on_each_member's_sign": {"agree": 4, "disagree": 0}, "on_each_pair's_order": {"agree": 3, "disagree": 0, "too_close_to_tell": 3}, "mean_difference": 0.25, "mean_absolute_difference_as_percent_of_the_mean_size": 20.1, "mean_absolute_difference_in_changes_between_members_as_percent_of_their_mean_size": 70.6}}}, {"quantity": "the saddle's energy from the gas, in eV", "methods_and_checks": ["Plane-wave PAW DFT on slabs in the DFT code, with no zero-point terms. A learned potential proposed the structures, r²SCAN+rVV10 converged them, and any other method is a single point on those. This sort of step missed our check against measurements. Against 4 measured apparent activation energies, of silanes with silica's OH and of water with Al–CH₃, with zero-point terms added, r²SCAN+rVV10 was off by 0.27 eV on average (31% of their mean size), and too low in 2. On the same structures the error was 0.26 eV (30%) in HSE06-D3(BJ), 0.28 eV (33%) in rev-vdW-DF2, 0.48 eV (56%) in RPBE. Of 5 differences over 0.3 eV between those cases, r²SCAN+rVV10 had the right sign in 3, and was off by 0.45 eV (55%) on average. One reference was measured in supercritical CO₂, and one is our slope through two measured rates. No barrier of a metal precursor, or on a nitride, was checked. As a rough test of energies, one molecule's ligand exchanges in r²SCAN+rVV10 released this share of a whole cycle's measured heat, which includes the film's condensation: 72% for Al₂O₃. RPBE has no dispersion term, so can put a state that dispersion binds, as it does a large adsorbed molecule, far too high. The methods' agreement is therefore also counted without it. A value “on a cluster” is a hybrid's on the slab, corrected to the named method on a cluster that is cut from it, and so isn't independent of that hybrid's."], "members": [{"member": "H₂O", "r²SCAN+rVV10": 0.49, "CCSD(T) on a cluster": 0.91, "HSE06-D3(BJ)": 0.64, "rev-vdW-DF2": 0.57, "RPBE": 1.13, "ωB97M-V": 0.85}, {"member": "H₂O₂", "note": "Its own record lists a doubt.", "r²SCAN+rVV10": 0.47, "CCSD(T) on a cluster": 0.88, "HSE06-D3(BJ)": 0.65, "rev-vdW-DF2": 0.52, "RPBE": 1.11, "ωB97M-V": 0.8}, {"member": "NH₃", "note": "Its own record lists a doubt.", "r²SCAN+rVV10": 0.49, "CCSD(T) on a cluster": 0.87, "HSE06-D3(BJ)": 0.56, "rev-vdW-DF2": 0.53, "RPBE": 1.05, "ωB97M-V": 0.79}, {"member": "N₂H₄", "note": "Its own record lists a doubt.", "r²SCAN+rVV10": 0.4, "CCSD(T) on a cluster": 0.75, "HSE06-D3(BJ)": 0.51, "rev-vdW-DF2": 0.46, "RPBE": 1.1, "ωB97M-V": 0.69}], "agreement": {"margin": 0.03, "all methods but CCSD(T) on a cluster and RPBE": {"on_each_member's_sign": {"agree": 4, "disagree": 0}, "on_each_pair's_order": {"agree": 3, "disagree": 0, "too_close_to_tell": 3}}, "all methods": {"on_each_member's_sign": {"agree": 4, "disagree": 0}, "on_each_pair's_order": {"agree": 0, "disagree": 1, "too_close_to_tell": 5}}, "HSE06-D3(BJ) against r²SCAN+rVV10": {"on_each_member's_sign": {"agree": 4, "disagree": 0}, "on_each_pair's_order": {"agree": 3, "disagree": 0, "too_close_to_tell": 3}, "mean_difference": 0.128, "mean_absolute_difference_as_percent_of_the_mean_size": 27.6, "mean_absolute_difference_in_changes_between_members_as_percent_of_their_mean_size": 127.6}, "rev-vdW-DF2 against r²SCAN+rVV10": {"on_each_member's_sign": {"agree": 4, "disagree": 0}, "on_each_pair's_order": {"agree": 3, "disagree": 0, "too_close_to_tell": 3}, "mean_difference": 0.0575, "mean_absolute_difference_as_percent_of_the_mean_size": 12.4, "mean_absolute_difference_in_changes_between_members_as_percent_of_their_mean_size": 44.8}, "ωB97M-V against r²SCAN+rVV10": {"on_each_member's_sign": {"agree": 4, "disagree": 0}, "on_each_pair's_order": {"agree": 3, "disagree": 0, "too_close_to_tell": 3}, "mean_difference": 0.32, "mean_absolute_difference_as_percent_of_the_mean_size": 69.2, "mean_absolute_difference_in_changes_between_members_as_percent_of_their_mean_size": 82.8}, "CCSD(T) on a cluster against r²SCAN+rVV10": {"on_each_member's_sign": {"agree": 4, "disagree": 0}, "on_each_pair's_order": {"agree": 3, "disagree": 0, "too_close_to_tell": 3}, "mean_difference": 0.39, "mean_absolute_difference_as_percent_of_the_mean_size": 84.3, "mean_absolute_difference_in_changes_between_members_as_percent_of_their_mean_size": 82.8}, "RPBE against r²SCAN+rVV10": {"on_each_member's_sign": {"agree": 4, "disagree": 0}, "on_each_pair's_order": {"agree": 0, "disagree": 1, "too_close_to_tell": 5}, "mean_difference": 0.635, "mean_absolute_difference_as_percent_of_the_mean_size": 137.3, "mean_absolute_difference_in_changes_between_members_as_percent_of_their_mean_size": 144.8}}}, {"quantity": "the adsorption energy, in eV", "methods_and_checks": ["Plane-wave PAW DFT on slabs in the DFT code, with no zero-point terms. A learned potential proposed the structures, r²SCAN+rVV10 converged them, and any other method is a single point on those. This sort of step missed our check against measurements. Against 4 measured apparent activation energies, of silanes with silica's OH and of water with Al–CH₃, with zero-point terms added, r²SCAN+rVV10 was off by 0.27 eV on average (31% of their mean size), and too low in 2. On the same structures the error was 0.26 eV (30%) in HSE06-D3(BJ), 0.28 eV (33%) in rev-vdW-DF2, 0.48 eV (56%) in RPBE. Of 5 differences over 0.3 eV between those cases, r²SCAN+rVV10 had the right sign in 3, and was off by 0.45 eV (55%) on average. One reference was measured in supercritical CO₂, and one is our slope through two measured rates. No barrier of a metal precursor, or on a nitride, was checked. As a rough test of energies, one molecule's ligand exchanges in r²SCAN+rVV10 released this share of a whole cycle's measured heat, which includes the film's condensation: 72% for Al₂O₃. RPBE has no dispersion term, so can put a state that dispersion binds, as it does a large adsorbed molecule, far too high. The methods' agreement is therefore also counted without it. A value “on a cluster” is a hybrid's on the slab, corrected to the named method on a cluster that is cut from it, and so isn't independent of that hybrid's."], "members": [{"member": "H₂O", "r²SCAN+rVV10": -0.71, "CCSD(T) on a cluster": -0.65, "HSE06-D3(BJ)": -0.7, "rev-vdW-DF2": -0.66, "RPBE": -0.38, "ωB97M-V": -0.65}, {"member": "H₂O₂", "note": "Its own record lists a doubt.", "r²SCAN+rVV10": -0.73, "CCSD(T) on a cluster": -0.65, "HSE06-D3(BJ)": -0.7, "rev-vdW-DF2": -0.69, "RPBE": -0.33, "ωB97M-V": -0.65}, {"member": "NH₃", "note": "Its own record lists a doubt.", "r²SCAN+rVV10": -0.72, "CCSD(T) on a cluster": -0.65, "HSE06-D3(BJ)": -0.71, "rev-vdW-DF2": -0.7, "RPBE": -0.4, "ωB97M-V": -0.65}, {"member": "N₂H₄", "note": "Its own record lists a doubt.", "r²SCAN+rVV10": -0.97, "CCSD(T) on a cluster": -0.86, "HSE06-D3(BJ)": -0.95, "rev-vdW-DF2": -0.92, "RPBE": -0.45, "ωB97M-V": -0.86}], "agreement": {"margin": 0.03, "all methods but CCSD(T) on a cluster and RPBE": {"on_each_member's_sign": {"agree": 4, "disagree": 0}, "on_each_pair's_order": {"agree": 3, "disagree": 0, "too_close_to_tell": 3}}, "all methods": {"on_each_member's_sign": {"agree": 4, "disagree": 0}, "on_each_pair's_order": {"agree": 3, "disagree": 0, "too_close_to_tell": 3}}, "HSE06-D3(BJ) against r²SCAN+rVV10": {"on_each_member's_sign": {"agree": 4, "disagree": 0}, "on_each_pair's_order": {"agree": 3, "disagree": 0, "too_close_to_tell": 3}, "mean_difference": 0.0175, "mean_absolute_difference_as_percent_of_the_mean_size": 2.2, "mean_absolute_difference_in_changes_between_members_as_percent_of_their_mean_size": 8.9}, "rev-vdW-DF2 against r²SCAN+rVV10": {"on_each_member's_sign": {"agree": 4, "disagree": 0}, "on_each_pair's_order": {"agree": 3, "disagree": 0, "too_close_to_tell": 3}, "mean_difference": 0.04, "mean_absolute_difference_as_percent_of_the_mean_size": 5.1, "mean_absolute_difference_in_changes_between_members_as_percent_of_their_mean_size": 12.7}, "ωB97M-V against r²SCAN+rVV10": {"on_each_member's_sign": {"agree": 4, "disagree": 0}, "on_each_pair's_order": {"agree": 3, "disagree": 0, "too_close_to_tell": 3}, "mean_difference": 0.08, "mean_absolute_difference_as_percent_of_the_mean_size": 10.2, "mean_absolute_difference_in_changes_between_members_as_percent_of_their_mean_size": 20.3}, "CCSD(T) on a cluster against r²SCAN+rVV10": {"on_each_member's_sign": {"agree": 4, "disagree": 0}, "on_each_pair's_order": {"agree": 3, "disagree": 0, "too_close_to_tell": 3}, "mean_difference": 0.08, "mean_absolute_difference_as_percent_of_the_mean_size": 10.2, "mean_absolute_difference_in_changes_between_members_as_percent_of_their_mean_size": 20.3}, "RPBE against r²SCAN+rVV10": {"on_each_member's_sign": {"agree": 4, "disagree": 0}, "on_each_pair's_order": {"agree": 3, "disagree": 0, "too_close_to_tell": 3}, "mean_difference": 0.392, "mean_absolute_difference_as_percent_of_the_mean_size": 50.2, "mean_absolute_difference_in_changes_between_members_as_percent_of_their_mean_size": 84.8}}}, {"quantity": "the reaction energy, in eV", "methods_and_checks": ["Plane-wave PAW DFT on slabs in the DFT code, with no zero-point terms. A learned potential proposed the structures, r²SCAN+rVV10 converged them, and any other method is a single point on those. This sort of step missed our check against measurements. Against 4 measured apparent activation energies, of silanes with silica's OH and of water with Al–CH₃, with zero-point terms added, r²SCAN+rVV10 was off by 0.27 eV on average (31% of their mean size), and too low in 2. On the same structures the error was 0.26 eV (30%) in HSE06-D3(BJ), 0.28 eV (33%) in rev-vdW-DF2, 0.48 eV (56%) in RPBE. Of 5 differences over 0.3 eV between those cases, r²SCAN+rVV10 had the right sign in 3, and was off by 0.45 eV (55%) on average. One reference was measured in supercritical CO₂, and one is our slope through two measured rates. No barrier of a metal precursor, or on a nitride, was checked. As a rough test of energies, one molecule's ligand exchanges in r²SCAN+rVV10 released this share of a whole cycle's measured heat, which includes the film's condensation: 72% for Al₂O₃. RPBE has no dispersion term, so can put a state that dispersion binds, as it does a large adsorbed molecule, far too high. The methods' agreement is therefore also counted without it. A value “on a cluster” is a hybrid's on the slab, corrected to the named method on a cluster that is cut from it, and so isn't independent of that hybrid's."], "members": [{"member": "H₂O", "r²SCAN+rVV10": -1.42, "HSE06-D3(BJ)": -1.27, "rev-vdW-DF2": -1.34, "RPBE": -1.04, "ωB97M-V": -1.34}, {"member": "H₂O₂", "note": "Its own record lists a doubt.", "r²SCAN+rVV10": -1.32, "HSE06-D3(BJ)": -1.14, "rev-vdW-DF2": -1.25, "RPBE": -0.89, "ωB97M-V": -1.21}, {"member": "NH₃", "note": "Its own record lists a doubt.", "r²SCAN+rVV10": -0.93, "CCSD(T) on a cluster": -0.86, "HSE06-D3(BJ)": -0.83, "rev-vdW-DF2": -0.89, "RPBE": -0.59, "ωB97M-V": -0.85}, {"member": "N₂H₄", "note": "Its own record lists a doubt.", "r²SCAN+rVV10": -1.08, "HSE06-D3(BJ)": -0.98, "rev-vdW-DF2": -1.05, "RPBE": -0.64, "ωB97M-V": -0.99}], "agreement": {"margin": 0.03, "all methods but RPBE and CCSD(T) on a cluster": {"on_each_member's_sign": {"agree": 4, "disagree": 0}, "on_each_pair's_order": {"agree": 6, "disagree": 0}}, "all methods": {"on_each_member's_sign": {"agree": 4, "disagree": 0}, "on_each_pair's_order": {"agree": 6, "disagree": 0}}, "HSE06-D3(BJ) against r²SCAN+rVV10": {"on_each_member's_sign": {"agree": 4, "disagree": 0}, "on_each_pair's_order": {"agree": 6, "disagree": 0}, "mean_difference": 0.133, "mean_absolute_difference_as_percent_of_the_mean_size": 11.2, "mean_absolute_difference_in_changes_between_members_as_percent_of_their_mean_size": 17.0}, "rev-vdW-DF2 against r²SCAN+rVV10": {"on_each_member's_sign": {"agree": 4, "disagree": 0}, "on_each_pair's_order": {"agree": 6, "disagree": 0}, "mean_difference": 0.055, "mean_absolute_difference_as_percent_of_the_mean_size": 4.6, "mean_absolute_difference_in_changes_between_members_as_percent_of_their_mean_size": 10.5}, "ωB97M-V against r²SCAN+rVV10": {"on_each_member's_sign": {"agree": 4, "disagree": 0}, "on_each_pair's_order": {"agree": 6, "disagree": 0}, "mean_difference": 0.09, "mean_absolute_difference_as_percent_of_the_mean_size": 7.6, "mean_absolute_difference_in_changes_between_members_as_percent_of_their_mean_size": 5.8}, "RPBE against r²SCAN+rVV10": {"on_each_member's_sign": {"agree": 4, "disagree": 0}, "on_each_pair's_order": {"agree": 6, "disagree": 0}, "mean_difference": 0.398, "mean_absolute_difference_as_percent_of_the_mean_size": 33.5, "mean_absolute_difference_in_changes_between_members_as_percent_of_their_mean_size": 20.5}}}]}